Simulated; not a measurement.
{"film": "amorphous In–Ga–Zn oxide (In:Ga:Zn = 3:2:1)", "defect": "one added H", "method": "Plane-wave PAW DFT in VASP 6.6.1, with the potentials In_d, Ga_d_GW, Zn, O and H, at 450 eV, in a periodic amorphous cell of about 72 metal atoms, made self-consistent at the one k-point (¼, ¼, ¼). Each run begins with a rough one in PBEsol, which in a charged cell gives a BRMIX warning, as it starts from neutral atoms. Every run is a single point at a structure that r²SCAN relaxed in our DFT code, in a cell that a learned potential had quenched. A defect's structure is a minimum from a search about one site. It needn't be the lowest there, nor its charge the stable one. The cell has one defect for about 100 O, and a uniform background cancels any charge. Its O are matched to the perfect film's by the least movement, which also names any vacant site, and a distance from the defect is from the nearest of that site and its H. r²SCAN and LAK are meta-GGAs, and HSE06 is a screened hybrid. A quadrupole coupling, as NMR sees it, is C_Q = eQV_zz/h, where V_zz is the largest principal value in size of the electric field gradient at the nucleus, with the atoms at rest and no spin. η is that tensor's asymmetry, from 0 to 1, and near 1 the sign of C_Q means little. Q is 2.85783 for ²H, −25.58 for ¹⁷O, 772 for ¹¹⁵In, 107 for ⁷¹Ga and 122 for ⁶⁷Zn, in mb (Pyykkö, Mol. Phys. 116, 1328, 2018), the last good to 8%. The cores are frozen, so their polarisation is left out. The atoms described are any H, any hydroxyl's O, the nearest metal to any H on metal and, where electrons are trapped, the nearby metal or pair of metals whose spheres gain most s electrons in r²SCAN. Beside an H, those must also match the metals that hold the electrons in our DFT code. If that leaves no O or no metal, the most changed one is added, which is that within 4 Å whose 1s level the defect moves most, up or down. In, Ga and Zn count as bonded to O within 2.65, 2.35 and 2.5 Å, and to H within 2.45, 2.2 and 2.25, and H to O within 1.3.", "film's_making": "The film is modelled by 8 cubic, periodic and stoichiometric cells of 174 atoms, with no surface and no hydrogen of their own. A learned potential cooled each from a melt, at 10 K/ps from 1,900 to 700 K, at no pressure. r²SCAN relaxed the cells to zero pressure, though a cube keeps a shear stress of about 1 GPa, and aged them: it put a vacancy (neutral, and +2) or a proton at each O, or a hydride beside each metal atom, relaxed, undid that and relaxed again, and kept any form that was over 0.04 eV lower with no O–O or metal–metal bond. A wider search can still find lower ones. A sputtered or ALD film isn't made so, and its structure may differ.", "known_errors": "Against PySCF's r²SCAN with all electrons in 11 small molecules, the gradients at In, Ga and Zn were on average 10 to 12% too small with the usual potentials, and 2 to 4% with semicore ones, which free the next s and p shells. With either they were about 4% too small at O, and 3% too large at H. In four cells of amorphous InGaZnO₄, semicore potentials raised In's by 10%, Ga's by 9% and Zn's by 4%. No value here is corrected for that. In five defects' cells with the usual potentials, a cutoff of 600 eV or four k-points moved an element's in r²SCAN by under 1% on average. No larger cell was tried, and no second code has repeated a film.", "lab_check": "Against seven measured couplings of Zn, Ga and O in crystalline oxides and hydroxides, r²SCAN's median miss was 20%, which misses our bar of 15%, LAK's 20% and HSE06's 18%. r²SCAN's were 20 to 26% too small at three Ga, 43% at the one Zn, and up to 17% too large at three O. With semicore potentials, which we tried afterwards, its median miss was 18%. We found none at In or H, or in a film.", "series": "Quadrupole couplings: added H atoms in amorphous In–Ga–Zn oxide (In:Ga:Zn = 3:2:1)", "cell": {"name": "cell 1, site 94", "atoms_with_no_defect": "In36 Ga24 Zn12 O102", "side_Å": 13.07, "film's_density_g/cm³": 6.15}, "charge": "+1", "hydrogen_is": "a hydroxyl", "atoms_within_4_Å_of_the_defect_or_described_below,_by_their_numbers_in_this_cell,_xyz_in_Å": "H 174: 0.00 0.00 0.00; O 94: 0.24 -0.04 -0.95; O 87: -0.68 -0.52 1.57; In 5: -0.33 -2.00 -1.40; O 90: 1.72 1.71 0.79; In 18: 1.97 1.25 -1.34; In 16: 0.98 0.20 2.51; O 84: -2.33 1.13 -0.88; In 23: -2.68 0.09 1.03; Ga 44: -1.05 1.85 -2.01; O 96: -0.83 -3.02 0.23; O 144: 0.44 2.77 -1.46; O 173: 2.70 -0.71 1.74; Ga 53: 2.96 -1.62 0.20; O 141: 1.81 -2.91 -0.50; Zn 71: 0.77 3.45 0.46; In 24: -1.24 -2.46 2.34; O 150: 3.49 -0.26 -0.91; O 140: -0.95 0.67 -3.43; O 121: -2.34 1.86 2.14; O 109: -2.20 -1.80 -2.40; O 117: 0.72 -2.34 -3.12", "nuclei": [{"nucleus": "²H of atom 174", "is": "a hydroxyl's H", "neighbours_(and_how_many_O_each_metal_has)": "nearest O at 0.985 and 1.79 Å; its O has In at 2.09 Å (5 O), In at 2.19 Å (6 O)", "C_Q_MHz": {"r²SCAN": 0.234, "LAK": 0.233, "HSE06": 0.235}, "η": {"r²SCAN": 0.05, "LAK": 0.05, "HSE06": 0.05}}, {"nucleus": "¹⁷O of atom 94", "is": "a hydroxyl's O", "neighbours_(and_how_many_O_each_metal_has)": "In at 2.09 Å (5 O), In at 2.19 Å (6 O); H at 0.985 Å", "from_the_defect_Å": 0.98, "in_the_perfect_film": "Ga at 1.96 Å (5 O), In at 2.02 Å (5 O), In at 2.09 Å (6 O)", "moved_from_there_Å": 0.46, "in_the_perfect_film_in_r²SCAN": {"C_Q_MHz": 4.86, "η": 0.83}, "C_Q_MHz": {"r²SCAN": 5.3, "LAK": 5.22, "HSE06": 5.45}, "η": {"r²SCAN": 0.85, "LAK": 0.99, "HSE06": 0.79}}, {"nucleus": "⁷¹Ga of atom 44", "is": "the most changed metal within 4 Å", "neighbours": "O at 1.83, 1.85, 1.86 and 1.92 Å; nearest metal Zn at 2.79 Å", "from_the_defect_Å": 2.92, "in_the_perfect_film": "O at 1.86, 1.87, 1.90, 1.96 and 2.09 Å; nearest metal Zn at 2.84 Å", "moved_from_there_Å": 0.22, "in_the_perfect_film_in_r²SCAN": {"C_Q_MHz": -11.6, "η": 0.22}, "C_Q_MHz": {"r²SCAN": -15.9, "LAK": -16.0, "HSE06": -16.5}, "η": {"r²SCAN": 0.94, "LAK": 0.96, "HSE06": 0.91}}], "other_atoms_within_4_Å": {"columns": "the atom (and its neighbours), its distance from the defect in Å, C_Q in MHz in the perfect film in r²SCAN, the same here in r²SCAN, LAK and HSE06, and η here in r²SCAN", "rows": ["O 87 (In3) 1.79 4.94 4.79 4.50 5.03 0.89", "In 5 (5 O) 2.47 -341 -312 -311 -330 0.20", "O 90 (In3Zn) 2.55 3.34 3.33 3.18 3.45 0.34", "In 18 (6 O) 2.69 -85 -132 -131 -141 0.79", "In 16 (5 O) 2.71 179 200 198 210 0.07", "O 84 (InGa2) 2.73 5.15 5.32 5.07 5.51 0.65", "In 23 (5 O) 2.87 244 -280 -277 -297 0.87", "O 96 (In3Ga) 3.14 -2.95 -2.80 -2.56 -3.02 0.30", "O 144 (InGaZn2) 3.16 -2.20 -2.48 -2.43 -2.54 0.52", "O 173 (In3Ga) 3.29 -3.08 -3.30 -3.11 -3.43 0.69", "Ga 53 (4 O) 3.38 11.6 11.7 11.7 12.2 0.95", "O 141 (In2Ga2) 3.46 3.62 3.87 3.75 3.94 0.41", "Zn 71 (4 O) 3.57 17.6 21.1 21.5 21.5 0.49", "In 24 (6 O) 3.61 -74 -47 -46 -50 0.59", "O 150 (In2Ga) 3.62 3.50 3.35 3.14 3.50 0.80", "O 140 (InGa2, was In2Ga2) 3.62 2.48 3.92 3.69 4.07 0.46", "O 121 (In2Ga) 3.68 5.67 5.75 5.32 6.03 0.07", "O 109 (In2GaZn) 3.72 -1.46 -1.76 -1.64 -1.91 0.72", "O 117 (In3) 3.96 3.47 3.72 3.40 3.97 0.49"]}, "run_times": ["r²SCAN ground state, with core levels and field gradients, in VASP, 2 runs (174 to 175 atoms): 734 to 767 s each on 16 vCPUs (AMD EPYC).", "LAK ground state, with core levels and field gradients, in VASP (175 atoms): 827 s on 16 vCPUs (AMD EPYC).", "HSE06 ground state, with core levels and field gradients, in VASP (175 atoms): 4,100 s on 16 vCPUs (AMD EPYC)."]}